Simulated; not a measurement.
{"formula": "CeRu2Ge2", "space_group": "I4/mmm", "property": "magnetic ground state among collinear orders", "method": {"name": "r²SCAN", "program": "dft", "known_error": "On compounds of Ce, Yb and the actinides in our tests, it told rightly whether a magnet has a net moment or is an antiferromagnet in 29 of 41, and gave moments to 30 of 43 that have no magnetic order."}, "notes": ["The moments are spins alone, and a site's is that within a sphere whose radius is about 0.4 of its atom's shortest bond.", "The polarisation is averaged over about 0.1 eV.", "r²SCAN leaves the 4f electron of trivalent Ce at the Fermi level, which can make an insulator a metal. A partly filled 4f shell has several states in r²SCAN, and a calculation can end in one that is up to 0.1 eV per atom above the lowest.", "r²SCAN can give a metal moments that are too large, or that the real one lacks, and can choose the wrong order.", "The moment on Ce is the spin alone, without the orbital moment, which opposes the spin and is usually larger."], "caution": "Some of these results are doubtful; see the notes after them.", "values": {"magnetic_order": "ferromagnetic", "kind_of_order_is_decided_in_this_method": true, "net_moment_μB_per_formula_unit": 0.97, "magnetisation_T": 0.12, "site_moments_μB": {"Ce": 0.9, "Ru": -0.04}, "spin_polarisation_at_fermi_level_percent": 32, "list_of_orders": [{"order": "parallel spins", "energy_meV_per_magnetic_atom": 0}, {"order": "spins opposed in half of the Ce–Ce pairs at 4.28 Å and half at 5.83 Å", "energy_meV_per_magnetic_atom": 12.6}, {"order": "spins opposed in none of the Ce–Ce pairs at 4.28 Å and half at 5.83 Å", "energy_meV_per_magnetic_atom": 13.9}, {"order": "spins opposed in none of the Ce–Ce pairs at 4.28 Å and all at 5.83 Å", "energy_meV_per_magnetic_atom": 17.7}, {"order": "spins opposed in all of the Ce–Ce pairs at 4.28 Å and half at 5.83 Å", "energy_meV_per_magnetic_atom": 32}]}, "measured": ["The measured magnetic order of its Ce atoms is ferromagnetic, at 2 K, by magnetisation measurements, on a single crystal (Dan et al., arXiv:2609.26587, 2026).", "The measured ordered moment of its Ce atoms is 1.98 μB, at 1.5 K, by neutron diffraction, on a polycrystal (Loidl et al., Physical Review B, 1992). In Ce the orbital moment opposes the spin and is often the larger, so the measured moment can't be compared with a calculated spin, and any nearness of the two is chance.", "A real order can be non-collinear, or repeat over a longer distance than any of the few arrangements that are calculated.", "An ordered moment that is measured by neutrons includes the orbital part, and in an antiferromagnet is lowered by zero-point fluctuations of the spins, while a calculated one is the spin within a sphere.", "Measured: ordered moment 1.96 μB (for Ce).", "Measured: ordered moment 1.98 μB (for Ce).", "Measured: saturation moment per atom 0.38 μB (ThCr2Si2 type, spontaneous moment, approximate).", "Measured: saturation moment per atom 0.43 μB."], "structure": {"cell": {"a": 4.283, "c": 9.952}, "sites": [["Ce", "2a", 0, 0, 0], ["Ru", "4d", 0, 0.5, 0.25], ["Ge", "4e", 0, 0, 0.3662]], "relaxed_in": "r²SCAN", "starting_structure": "a calculated one from the Materials Project"}, "ground_state": {"method": "r²SCAN", "program": "dft", "energy_above_hull_meV_per_atom": 0}, "notes_on_the_results": {"notes": ["By their coarse meshes of k-points, the list's energies can be several meV off.", "This is the lowest state found from six collinear starts. The list's distances and energies, per Ce, are from rougher runs with fewer k-points, on the structure relaxed from parallel spins. With the two compared states relaxed and with the full k-points, the best other state lies 11.9 meV per Ce higher. The list leaves out the state without moments, which lies at +181."]}}